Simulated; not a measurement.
{"formula": "Ba2CuMoO6", "space_group": "C2", "property": "altermagnetism and spin splitting", "method": {"name": "r²SCAN+U (U = 3 eV on Cu and 2.7 eV on Mo)", "program": "dft", "known_error": "Its classing of a given order agreed with a second analysis for all 137 antiferromagnets in our tests, so it is as sure as the calculated order and structure."}, "notes": ["The remaining notes are on the crystal's structure and ground state.", "In our tests on ten oxides and oxychlorides of divalent Cu, the gap in r²SCAN with a U missed measured ones by 0.4 eV on average, and was from 1.0 too narrow to 0.4 too wide.", "r²SCAN+U can choose the wrong magnetic order, or give one to a crystal that really has none.", "With a U, an order of the d orbitals can distort a crystal far more than it really does."], "values": {"is_altermagnet": false, "largest_spin_moment_within_a_sphere_μB": 0.67, "best_other_order_less_best_altermagnet_meV_per_magnetic_atom": -0.7}, "structure": {"cell": {"a": 9.962, "b": 5.846, "c": 10.102, "beta": 109.28}, "sites": [["Ba", "4c", 0.1249, 0, 0.3788], ["Ba", "4c", 0.2129, 0.4694, 0.1466], ["Cu", "4c", 0.0984, 0.4635, 0.7822], ["Mo", "2a", 0, 0.9521, 0], ["Mo", "2b", 0, 0.5155, 0.5], ["O", "4c", 0.0418, 0.171, 0.8843], ["O", "4c", 0.0537, 0.7071, 0.8941], ["O", "4c", 0.098, 0.4961, 0.364], ["O", "4c", 0.1195, 0.2765, 0.6209], ["O", "4c", 0.1285, 0.7385, 0.5991], ["O", "4c", 0.1946, 0.9541, 0.1238]], "relaxed_in": "r²SCAN+U (U = 3 eV on Cu and 2.7 eV on Mo)", "starting_structure": "a calculated one from the Alexandria database"}, "ground_state": {"method": "r²SCAN+U", "program": "dft", "energy_above_hull_meV_per_atom": 35, "magnetic_order": "antiferromagnetic"}, "notes_on_the_results": {"notes": ["In the calculated order, spins are opposed in all of the Cu–Cu pairs at 5.32 Å and in half at 5.38 Å. The real crystal's pattern can be another.", "It isn't an altermagnet, since a translation takes one spin's atoms to the other's, which makes the two spins' bands the same at every k-point. Of the orders that were searched, the best altermagnet lies 0.7 meV per Cu higher. That compares the best order of each sort on the structure and k-points of the search's rougher runs, and so leaves out what each gains by relaxing.", "The remaining notes are on the crystal's structure and ground state.", "The crystal's relaxation began in space group R-3m with 20 atoms in the primitive cell, and didn't keep that symmetry."]}}